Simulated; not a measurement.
{"property": "how strain changes a hop's barrier", "host": "diamond", "formula": "C", "defect": "an interstitial Sb", "symbol": "Sb_i", "method": "Plane-wave PAW DFT, in a supercell of 256 sites with one k-point away from Γ, Gaussian smearing of 0.01 eV and no symmetry, at 0 K and without vibrations, dispersion or spin–orbit coupling. The starts are the lowest form and the highest saddle of the lowest path for long-range travel that a search with elastic bands had found in r²SCAN, without strain and with an older build. r²SCAN relaxed the atoms to 0.005 eV/Å without strain, and to 0.01 at each strain of the series. The saddle, to twice those forces, came from a minimum-mode search that tested its curvature and order once but not its ends, and was mostly followed by relaxations across that mode and our own Newton steps along it. HSE06 and PBEsol each moved the atoms again, without strain. Each method has its own lattice and elastic constants, and its cutoff's middle is 450 eV in r²SCAN, 390 eV in HSE06 and 390 eV in PBEsol. Each relaxed cell was searched for lower electronic states, with an open shell's net spin held. A strained one starts from the unstrained structure and magnetic order, so another form may come lower under strain. Dipoles come from the stress less the perfect supercell's, averaged over the defect's own symmetry.", "known_error": "This kind missed its check against measurements. The main methods missed five measured migration volumes, all small, by 93% of their mean size on average. Only one was in a host with a gap, germanium, where r²SCAN has the right sign but over twice the size. No saddle's anisotropy was checked. A migration volume can depend on the supercell's size, mostly in oxides and Ge. In r²SCAN a larger supercell changed 13 of 77 migration volumes by over 10% and 0.5 Å³, with a median of 19% among those. Ten of them were among the 32 in oxides, and two among the five in Ge.", "definitions": "Strain and stress are positive in tension. The conventional cell's a lies along x and its b in the plane of x and y, and tensors are listed as xx, yy, zz, yz, xz and xy. The elastic dipole is minus the formation energy's slope in the strain, with the atoms' chemical potentials fixed. The relaxation volume is that energy's slope in the pressure, where 1 Å³ is 6.24 meV/GPa. It's the crystal's change of volume at a fixed number of sites. An atom's listed neighbours are only its nearest, and may leave out bonds that are over about a tenth longer. The barrier is the saddle's energy over the lowest form's, which needn't lie beside it, and leaves out the defect's formation. The migration dipole is the saddle's less the mean over the lowest form's orientations, and a positive migration volume means that pressure raises the barrier. Under biaxial strain the crystal is a film on the named plane with a free face, and under uniaxial stress a bar along the named direction with free sides, both by linear elasticity. Slopes are for the printed orientation under each equivalent plane or direction. The series takes at each sign the one that lowers the energy most, as if the defect could turn, and does so for the form and the saddle separately, so it gives the easiest copy of this hop, which needn't be enough for long-range travel. The barrier's slopes hold only while a strain splits the lowest form's orientations by less than kT.", "notes": ["In its lowest form the added Sb has taken a site of C, and the lattice nearby has made room for the C that it ousted.", "Another saddle on the path lay within 0.15 eV of this one, and could become the highest under strain.", "Another path's top lay within 0.15 eV of this saddle, and could come lower under strain.", "This charge needn't be the stable one at a given Fermi level."], "host_crystal": {"space_group": "Fd-3m", "a_b_c_Å": {"r²SCAN": [3.56, 3.56, 3.56], "HSE06": [3.545, 3.545, 3.545], "PBEsol": [3.554, 3.554, 3.554]}, "volume_per_atom_Å3": {"r²SCAN": 5.64, "HSE06": 5.57, "PBEsol": 5.61}, "bulk_modulus_GPa": {"r²SCAN": 451, "HSE06": 471, "PBEsol": 451}, "elastic_constants_in_r²SCAN_GPa": {"C11": 1113, "C12": 120, "C44": 588}, "band_gap_eV": {"r²SCAN": 4.36, "HSE06": 5.33, "PBEsol": 4.03}, "gap_under_pressure_meV_per_GPa": {"r²SCAN": 5.1, "HSE06": 5.3, "PBEsol": 5.0}}, "lowest_form": {"charge": 0, "net_spin_μB": 1, "structure_in_r²SCAN": {"point_group_within_0.04_Å": "m", "in_words": "One Sb has 5 C at 1.96 to 2.04 Å, and lies 0.35 Å from a site of C, which in the perfect crystal has 4 neighbours at a mean 1.54 Å. One C lies between the sites, with 3 C at 1.31 to 1.37 Å. One C has 3 C at 1.34 to 1.49 Å, and lies 0.49 Å from a site of C, which in the perfect crystal has 4 neighbours at a mean 1.54 Å. A site of C, which in the perfect crystal has 4 neighbours at a mean 1.54 Å, is empty, with 1 Sb at 1.20 Å and 3 C at 1.62 to 1.71 Å from its middle. In all, the count of empty sites is 1, and that of guests and atoms off their own sites 5. The host's other largest moves are C by 0.35 Å, C by 0.35 Å and C by 0.32 Å. The largest moments, in μB, are 0.33 on C.", "nearest_atoms_Å": ["C 0.18 1.21 0.78", "C 0.66 -0.03 0.95", "C 0.66 -0.95 0.03", "C 0.18 -0.78 -1.21", "Sb -1.17 0.62 -0.62", "C 1.47 -2.02 0.32", "C 1.47 -0.32 2.02", "C -0.56 -1.87 -1.83", "C 1.28 0.00 -1.85", "C -1.48 -1.07 1.07", "C -0.35 1.88 -1.88", "C -2.44 1.86 0.24", "C -2.44 -0.24 -1.86", "C 2.38 -1.14 1.14"]}, "Bader_charges_and_volumes_in_r²SCAN": "Sb +2.15 e and 9.5 Å³; C -0.06 e and 5.1 Å³; C -0.33 e and 5.8 Å³", "elastic_dipole_eV": {"r²SCAN": [71.6, 85.6, 85.6, -23.2, 10.8, -10.8], "HSE06": [72.3, 86.8, 86.8, -23.2, 11.1, -11.1], "PBEsol": [70.1, 82.9, 82.9, -21.2, 11.0, -11.0]}, "relaxation_volume_Å3": {"r²SCAN": 28.8, "HSE06": 27.9, "PBEsol": 27.9}}, "saddle": {"charge": 0, "net_spin_μB": 1, "structure_in_r²SCAN": {"point_group_within_0.04_Å": "1", "in_words": "One Sb has 5 C at 1.89 to 2.15 Å and 1 C at 2.30 Å, and lies 0.48 Å from a site of C, which in the perfect crystal has 4 neighbours at a mean 1.54 Å. One C lies between the sites, with 2 C at 1.32 to 1.33 Å and 1 Sb at 1.89 Å. One C lies between the sites, with 3 C at 1.32 to 1.33 Å. A site of C, which in the perfect crystal has 4 neighbours at a mean 1.54 Å, is empty, with 1 Sb at 1.10 Å and 3 C at 1.65 to 1.86 Å from its middle. In all, the count of empty sites is 1, and that of guests and atoms off their own sites 4. The host's other largest moves are C by 0.42 Å, C by 0.38 Å, C by 0.36 Å and C by 0.34 Å. The largest moments, in μB, are 0.24 on C, 0.12 on C and 0.10 on C.", "nearest_atoms_Å": ["C 0.42 -0.10 0.00", "C -0.49 0.16 0.92", "C -0.23 -0.64 1.95", "Sb -0.17 0.04 -1.79", "C 1.71 -0.39 -0.03", "C -1.57 0.81 0.53", "C 0.47 -1.51 0.94", "C 1.41 1.46 -2.08", "C -0.63 1.68 -0.25", "C -1.47 0.75 -3.01", "C 0.63 -1.33 -2.96", "C -1.44 -1.33 -0.94"]}, "Bader_charges_and_volumes_in_r²SCAN": "Sb +2.24 e and 9.3 Å³; C -0.50 e and 5.6 Å³; C +0.07 e and 4.7 Å³", "elastic_dipole_eV": {"r²SCAN": [91.2, 75.7, 86.2, -36.3, 11.1, -27.4], "HSE06": [92.5, 76.0, 86.9, -36.7, 11.3, -27.7], "PBEsol": [88.2, 73.6, 84.1, -34.2, 9.3, -25.9]}, "relaxation_volume_Å3": {"r²SCAN": 30.0, "HSE06": 29.0, "PBEsol": 29.1}}, "hop": {"largest_moves_between_its_ends": "C by (0.3, -0.8, 0.4) Å", "barrier_eV": {"r²SCAN": 5.91, "HSE06": 6.03, "PBEsol": 5.66}, "migration_dipole_eV": {"r²SCAN": [10.3, -5.3, 5.3, -36.3, 11.1, -27.4], "HSE06": [10.6, -6.0, 5.0, -36.7, 11.3, -27.7], "PBEsol": [9.6, -5.0, 5.5, -34.2, 9.3, -25.9]}, "migration_volume_Å3": {"r²SCAN": 1.2, "HSE06": 1.1, "PBEsol": 1.2}, "slopes_of_the_barrier": {"meV_per_%_of_biaxial_strain": {"(0 0 1)": {"r²SCAN": -38, "HSE06": -34, "PBEsol": -32}, "(0 1 0)": {"r²SCAN": -167, "HSE06": -170, "PBEsol": -164}, "(1 0 0)": {"r²SCAN": 22, "HSE06": 36, "PBEsol": 21}}, "meV_per_%_of_strain_under_uniaxial_stress": {"[1 1 0]": {"r²SCAN": 258, "HSE06": 263, "PBEsol": 246}, "[1 -1 0]": {"r²SCAN": -296, "HSE06": -297, "PBEsol": -278}, "[1 0 -1]": {"r²SCAN": 30, "HSE06": 30, "PBEsol": 13}, "[0 1 1]": {"r²SCAN": 379, "HSE06": 388, "PBEsol": 356}, "[1 0 1]": {"r²SCAN": -194, "HSE06": -198, "PBEsol": -175}, "[0 1 -1]": {"r²SCAN": -357, "HSE06": -353, "PBEsol": -336}}}, "classical_rates_with_an_assumed_prefactor_of_1e13_per_s": {"at_400_°C": {"log10_of_hops_per_s": {"r²SCAN": -31.3, "HSE06": -32.1, "PBEsol": -29.4}, "factor_at_1_GPa_of_pressure": {"r²SCAN": 0.88, "HSE06": 0.89, "PBEsol": 0.88}, "range_of_the_methods_in_decades": 2.8}, "at_1000_°C": {"log10_of_hops_per_s": {"r²SCAN": -10.4, "HSE06": -10.9, "PBEsol": -9.4}, "factor_at_1_GPa_of_pressure": {"r²SCAN": 0.93, "HSE06": 0.94, "PBEsol": 0.93}, "range_of_the_methods_in_decades": 1.5}}}, "agreement_of_the_methods": "Each of the defect's volumes and slopes has 3 methods. Of the 12 that aren't close to zero, they agree on every sign, and their range is a median 7% of the largest size.", "series_in_r²SCAN": {"hydrostatic_pressure": {"volume_change_%": [-1.5, 0.0, 1.5], "pressure_GPa": [6.97, 0.0, -6.56], "lowest_form": {"change_in_formation_energy_meV": [1230, 0, -1199], "mean_distance_from_Sb_to_its_5_nearest_C_Å": [1.985, 1.994, 2.002]}, "saddle": {"change_in_formation_energy_meV": [1281, 0, -1250], "mean_distance_from_Sb_to_its_4_nearest_C_Å": [1.949, 1.957, 1.966]}, "barrier_eV": [5.964, 5.912, 5.861]}, "biaxial_strain_on_(0 0 1)_unless_another_is_named": {"strain_%": [-2.0, -1.0, 0.0, 1.0, 2.0], "stress_GPa": [-26.07, -12.54, 0.0, 11.62, 22.38], "volume_change_per_unit_strain": 1.78, "lowest_form": {"plane": ["(0 0 1)", "(0 0 1)", null, "(1 0 0)", "(1 0 0)"], "change_in_formation_energy_meV": [2837, 1404, 0, -1544, -3059], "mean_distance_from_Sb_to_its_5_nearest_C_Å": [1.974, 1.984, 1.994, 2.003, 2.012]}, "saddle": {"plane": ["(1 0 0)", "(1 0 0)", null, "(0 1 0)", "(0 1 0)"], "change_in_formation_energy_meV": [2911, 1439, 0, -1594, -3152], "mean_distance_from_Sb_to_its_4_nearest_C_Å": [1.932, 1.944, 1.957, 1.967, 1.977]}, "barrier_eV": [5.986, 5.948, 5.912, 5.862, 5.819]}, "uniaxial_stress_along_[1 1 0]_unless_another_is_named": {"strain_%": [-1.0, 0.0, 1.0], "stress_GPa": [-12.3, 0.0, 11.54], "volume_change_per_unit_strain": 0.88, "lowest_form": {"direction": ["[0 1 1]", null, "[0 1 -1]"], "change_in_formation_energy_meV": [542, 0, -1004], "mean_distance_from_Sb_to_its_5_nearest_C_Å": [1.987, 1.994, 1.996]}, "saddle": {"direction": ["[0 1 1]", null, "[0 1 -1]"], "change_in_formation_energy_meV": [331, 0, -1064], "mean_distance_from_Sb_to_its_4_nearest_C_Å": [1.953, 1.957, 1.966]}, "barrier_eV": [5.702, 5.912, 5.853]}}, "run_times": ["r²SCAN relaxation and search for lower states of the perfect supercell, in the DFT code (256 atoms): 114 s on 8 vCPUs (AMD EPYC).", "r²SCAN relaxation and search for lower states, in the DFT code (257 atoms): 853 s on 8 vCPUs (Intel Xeon).", "r²SCAN relaxations and searches for lower states under strain of the perfect supercell, in the DFT code, 6 runs (256 atoms): 126 to 241 s each on 8 vCPUs (AMD EPYC).", "r²SCAN relaxations and searches for lower states under strain, in the DFT code (257 atoms): 1,516 s on 8 vCPUs (Intel Xeon).", "r²SCAN saddle search and search for lower states, in the DFT code (257 atoms): 1,668 s on 8 vCPUs (Intel Xeon).", "r²SCAN saddle searches and searches for lower states under strain, in the DFT code (257 atoms): 1,653 s on 8 vCPUs (Intel Xeon).", "HSE06 relaxation and search for lower states of the perfect supercell, in the DFT code (256 atoms): 571 s on 8 vCPUs (AMD EPYC).", "HSE06 relaxation and search for lower states, in the DFT code (257 atoms): 22 s on one H100.", "HSE06 saddle search and search for lower states, in the DFT code (257 atoms): 38 s on one H100.", "PBEsol relaxation and search for lower states of the perfect supercell, in the DFT code (256 atoms): 39 s on 8 vCPUs (AMD EPYC).", "PBEsol relaxation and search for lower states, in the DFT code (257 atoms): 156 s on 8 vCPUs (Intel Xeon).", "PBEsol saddle search and search for lower states, in the DFT code (257 atoms): 250 s on 8 vCPUs (Intel Xeon)."]}